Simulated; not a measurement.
{"formula": "CsAlP2Se2S5", "space_group": "C2", "property": "band gap", "method": {"name": "HSE06, without phonons or spin–orbit coupling, but for the values that name the coupling", "program": "dft", "known_error": "In our tests on 150 semiconductors to which it gave 1 to 4 eV, HSE06 missed the measured gap by 0.3 eV on average, and was up to about 1 eV too narrow in ionic ones."}, "notes": ["Coordinates of k are in the reciprocal axes of the conventional cell."], "structure": {"cell": {"a": 8.75, "b": 9.729, "c": 6.773, "beta": 97.39}, "sites": [["Cs", "2a", 0, 0, 0], ["Al", "2b", 0, 0.6048, 0.5], ["P", "4c", 0.1987, 0.2593, 0.5745], ["Se", "4c", 0.1578, 0.6299, 0.2125], ["S", "2b", 0, 0.1306, 0.5], ["S", "4c", 0.1414, 0.4329, 0.7106], ["S", "4c", 0.1824, 0.7742, 0.6618]], "relaxed_in": "r²SCAN+rVV10", "starting_structure": "a calculated one from the Open Quantum Materials Database"}, "values": {"band_gap_eV": 3.05, "gap_type": "direct", "valence_top_at": "Γ", "conduction_bottom_at": "Γ", "least_direct_gap_eV": 3.05, "band_gap_with_spin_orbit_eV": 3.03}, "ground_state": {"method": "r²SCAN+rVV10", "program": "dft", "energy_above_hull_meV_per_atom": 6, "band_gap_eV": 2.39, "magnetic_order": "none"}, "notes_on_the_results": {"notes": ["The valence bands are as high at a point near k = (0.17, 0, −0.18), to within 0.01 eV.", "The gap with spin–orbit coupling is HSE06's, less the 0.02 eV that the coupling takes from the gap in r²SCAN on this structure."]}, "run_times": {"this_property": ["HSE06 single point with band energies (11 atoms, 42 k-points, bands at 6 k-points): 38 s on 16 vCPUs (Intel Xeon).", "r²SCAN single point, 2 runs (11 atoms): 15 s (36 k-points) and 40 s (150 k-points) on 4 vCPUs (Intel Xeon).", "r²SCAN single point with band energies (11 atoms, 36 k-points, bands at 85 k-points): 16 s on 16 vCPUs (Intel Xeon).", "r²SCAN single point with band energies (11 atoms, 36 k-points, bands at 30 k-points): 20 s on 4 vCPUs (Intel Xeon).", "r²SCAN+SOC single point with band energies (11 atoms, 36 k-points, with a search for the band edges over many further k-points): 55 s on 16 vCPUs (Intel Xeon).", "Together these used 34 vCPU-minutes.", "Of these, the runs added for a study of the band edges with spin–orbit coupling (methods run: r²SCAN, r²SCAN+SOC) used 24 vCPU-minutes.", "A calculation may also rest on runs that weren't added for it."]}}